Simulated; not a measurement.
{"formula": "TlHgVO5", "space_group": "C2/c", "property": "orbital make-up of the electronic states", "method": {"name": "r²SCAN, with Löwdin's projections of the states", "program": "our DFT code", "known_error": "In our tests on 61 crystals, our DFT code and VASP agreed within 0.05 eV on a centre and 1 point on a share nine times in ten, but another choice of orbitals often changes a share by 10 to 60% of itself, and typically moves a centre by 0.1 eV, or by 0.3 for an early metal's d and 0.7 for a metal's p."}, "notes": ["Our DFT code projects the states on free atoms' orbitals, made orthogonal by Löwdin's method, and our own script averages over energy, so counts and shares are approximate.", "A shell's centre is the mean energy of the middle 80% of its filled states, over all its element's atoms, and its marks are the means around their 10% and 90% points. Its count includes its share of the bonds, so a formally empty shell has one too.", "What a shell has below the lowest energy that is counted, as in the 2s bands of N, O and F, is left out, so its count can be short.", "Energies are from the valence-band top, and states are counted down to −12 eV, or −17 for Tl 6s and Hg 5d. A shell may have gaps between its marks, so its centre is a mean and needn't be a level. Weight in a distant band can pull a mark far out, and the centre too.", "The shares of the highest filled and the lowest empty state are means over any states that are degenerate with them. Those within 0.3 eV can differ, since a flatter band nearby can outweigh that state.", "These states are calculated without spin–orbit coupling, which would split Hg 5d and Tl 6p.", "The remaining notes are on the crystal's structure and ground state.", "The gap in r²SCAN is typically 20 to 30% too narrow, by our tests."], "caution": "Some of these results are doubtful; see the notes after them.", "structure": {"cell": {"a": 7.517, "b": 9.014, "c": 7.619, "beta": 113.47}, "sites": [["Tl", "4a", 0, 0, 0], ["Hg", "4e", 0, 0.3331, 0.25], ["V", "4e", 0, 0.6606, 0.25], ["O", "4e", 0, 0.1039, 0.25], ["O", "8f", 0.1009, 0.2291, 0.6342], ["O", "8f", 0.1719, 0.4555, 0.9122]], "relaxed_in": "r²SCAN", "starting_structure": "a calculated one from the Alexandria database"}, "values": {"filled_shells": {"Tl 6s": {"electrons_per_atom": 0.7, "centre_eV": -5.56, "lower_mark_eV": -6.5, "upper_mark_eV": -3.1}, "Tl 6p": {"electrons_per_atom": 0.7, "centre_eV": -3.45, "lower_mark_eV": -5.5, "upper_mark_eV": -1.4}, "Hg 5d": {"electrons_per_atom": 9.8, "centre_eV": -5.12, "lower_mark_eV": -6.0, "upper_mark_eV": -2.9}, "V 3d": {"electrons_per_atom": 3.0, "centre_eV": -3.35, "lower_mark_eV": -4.9, "upper_mark_eV": -2.0}, "O 2p": {"electrons_per_atom": 4.9, "centre_eV": -2.31, "lower_mark_eV": -5.1, "upper_mark_eV": -0.6}}, "shares_within_0.3_eV_of_the_valence_band_top_percent": {"O 2p": 86, "Hg 5d": 6, "V 3d": 1, "Tl 6s": 1, "the rest": 6}, "shares_within_0.3_eV_of_the_conduction_band_bottom_percent": {"Tl 6s": 23, "O 2p": 16, "V 3d": 9, "Hg 5d": 1, "Tl 6p": 1, "the rest": 50}, "shares_of_the_highest_filled_state_percent": {"O 2p": 87, "Hg 5d": 4, "Tl 6s": 1, "V 3d": 1, "the rest": 7}, "shares_of_the_lowest_empty_state_percent": {"Tl 6s": 21, "O 2p": 16, "V 3d": 3, "Hg 5d": 2, "the rest": 58}}, "ground_state": {"method": "r²SCAN", "program": "our DFT code", "energy_above_hull_meV_per_atom": 37, "magnetic_order": "none"}, "notes_on_the_results": {"notes": ["The rest of the states lies in shells that aren't named, such as most elements' outer s, or in no orbital, as between the atoms. At the conduction-band bottom it is so large that the named shells are a poor description. Most metals' empty p shells aren't projected on, so their neighbours' counts and shares take in part of that weight.", "The remaining notes are on the crystal's structure and ground state.", "The crystal's relaxation moved far from the starting structure."]}, "run_times": {"this_property": ["Our DFT code, r²SCAN single point with density of states (16 atoms, 100 k-points, 800-point k-mesh for the density of states): 44 s on 16 vCPUs (Intel Xeon)."]}}